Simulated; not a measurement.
{"subject": "A step of wet etching: the Si–N bond of Si(OH)₃–NHSi(NH₂)₃, attacked in water by OH⁻, with 3 further water molecules", "context": "The cluster is a free molecule that stands for one site of silicon nitride, with no lattice to hold it. The etchant is met in TMAH, KOH and ammonia baths. Clusters and etchants are crossed systematically, so this needn't be a workable etch, and one step's rate isn't a film's etch rate.", "cluster_smiles": "N[Si](N)(N)[NH:2][Si:1](O)(O)O", "etchant_smiles": "[OH-:3]", "numbered_atoms": "1 is the centre, 2 leaves it, and 3 or an atom like it attacks. Protons on N, O, S and halogens are free to move, so the names are of the starting forms.", "total_charge": -1, "method": {"search": "A learned potential (OrbMol-v2), with a correction for the solvent that we fitted to DFT, searched at random for the complexes, intermediates and saddles, with protons passing directly or by way of the other molecules. It kept only paths on which the named etchant breaks the named bond, though a water may bind the centre too, and which leave the cluster's other bonds whole. So an attack by another of the molecules, on another bond or on a capping group may be faster. Most of that search ran on a quicker network that we taught to copy the potential, which then refined the lowest. All structures are closed shells, so no path by way of radicals, or of the solid's own electrons and holes, was searched.", "structures_and_vibrations": "B3LYP-D4 in PySCF, in a C-PCM continuum of water with SMD's radii (but at least 2 Å for metals), then converged the lowest candidates, followed each saddle downhill to both its ends by relaxations in short steps, and gave the vibrations, by differences of its forces. Its basis is def2-SVP on H to F, and def2-TZVP on heavier atoms without the main groups' f functions, with diffuse functions on N, chalcogens and halogens. Every structure, vibration and energy here is from DFT or beyond. ", "energies": "Final energies are single points by PySCF, in the def2-TZVPD basis with density fitting, in SMD's continuum of water at 25 °C, with SMD18's radii for Br and I and at least 2 Å for each metal. Elements past Kr have def2's scalar-relativistic core potentials, and there is no other relativity, no spin–orbit coupling and no counterpoise correction. The second continuum is C-PCM, with 1.2 times the van der Waals radii (1.32 Å for H, and at least 2.4 Å for metals) and no surface tensions. The values in a vacuum are on the same structures. There most ions with two or more negative charges don't bind their last electrons, which only the basis holds in. CCSD(T) is a composite estimate of its basis limit in a vacuum, with ωB97M-V's solvation energy added: Hartree–Fock in quadruple zeta, MP2's correlation extrapolated from triple and quadruple zeta (both by PySCF), and Psi4's DLPNO-CCSD(T) less its local MP2 in triple zeta, with its normal cut-offs, but for a tight one on pairs and looser ones on triples. The bases are jun-cc-pV(n+d)Z for H, B to F and Al to Cl, cc-pwCVnZ for the d block, and aug-cc-pwCVnZ less its highest diffuse shell for the heavier p block, with core potentials from Cu on. The d block's outer cores and the heavier p block's d shells are correlated, and other cores are frozen. On 14 small reactions of ours, the local approximation was 0.014 eV (0.6% of their mean size) from canonical CCSD(T) on average, and at most 0.04 eV (3%), and bound every complex a little too weakly.", "charges_and_bond_orders": "Charges, Wiberg's bond orders (both in intrinsic atomic orbitals) and frontier levels are ωB97M-V's in SMD. Atoms are numbered by their lines in that point's own structure, and angles are in degrees.", "free_energies": "A free energy adds to each method's energy the zero-point and thermal terms of a rigid rotor and harmonic oscillator, with Grimme's free-rotor entropy for soft modes, at 1 mol/L. Each state is the lowest arrangement that was found for it, with no symmetry number or entropy of conformers, so values are for one bond. Changes of conformer and of hydrogen bonds, the moves of protons away from an intermediate's centre or within the reactants' and products' complexes, and a metal's uptake of water are all taken to be fast.", "barriers_and_rates": "The barrier is the largest rise in free energy along the path, from the separate reactants, their complex, or any intermediate that is reached before that rise's top. B3LYP-D4, with estimated thermal terms, judges which minima off the path are so reached. But where such a minimum seemed deep enough to raise the barrier, and its way in lay within about 30 kJ/mol of that top, ωB97M-V at 25 °C settles it for all methods. Every method's barrier is along the path that is lowest by ωB97M-V, which needn't be its own lowest. Rates are Eyring's, with no tunnelling or recrossing. The continuum is that of pure water at 25 °C at every temperature, which is a rough stand-in for a hot or concentrated bath, and its own entropy is counted in the energy. Bringing molecules together costs a gas's entropy here, so a barrier from the separate reactants probably grows too fast with temperature, by roughly 15 kJ/mol in 100 K, and these rates give no reliable activation energy."}, "known_errors": "These calculations missed their check against measurements, in every method. On 31 measured rates of molecules in water, ωB97M-V's barriers are 13 kJ/mol (17%) off on average, which is over a hundredfold in rate. It orders 49 of 53 clearly different pairs of molecules' rates rightly, but its differences are about as far off as the measured ones are large. Against 19 etch rates of Si, Ge and their compounds, each taken as one site's barrier, it's 27 kJ/mol (30%) off, and orders only 16 of 21 clear pairs rightly, so it doesn't predict selectivities. Its 22 activation energies are 30 kJ/mol (51%) too low on average. No molecule tested an oxidation, fluoride's attack on Si, or any bond of Si or Ge but Si–O, and nothing tested HfO₂, ZrO₂, a low-k film or any III–V compound but AlN. For Si–N bonds, ωB97M-V's barriers are 38 kJ/mol (40%) too low on average against six etch rates of silicon nitride, and they wrongly make it faster than silica in dilute HF. Water's own path also runs in such a bath, so a barrier above water's doesn't mean that this etchant slows the step. In our own tests, three new searches in place of the one, with an earlier and less thorough way of following them up, moved 102 barriers by 4 kJ/mol (6%) on average, 13 of them by over 10, and by at most 26. Converging and vibrating the structures again in a triple-zeta basis on every atom moved 21 smaller cases' barriers by 1.2 kJ/mol (1.4%) on average, and by at most 4. The forces leave out the grid's response. Adding it, on a finer grid, moved 34 structures' free energies by 0.3 kJ/mol on average (0.4% of a typical barrier), and by at most 3.", "separate_reactants": {"about": "The zero of every level is the cluster alone at 1 mol/L, and the etchant together with its waters at 1 mol/L, each in the continuum.", "cluster": {"centre": "Si6", "centre's_charge": 1.9, "centre's_neighbours": [{"atoms": "Si6–N5", "group": "NH(Si), which leaves", "length_ang": 1.709, "bond_order": 0.78, "charge": -1.22, "hydrogen_bonds_accepted": 0}, {"atoms": "Si6–O7", "group": "OH", "length_ang": 1.647, "bond_order": 0.73, "charge": -0.92, "hydrogen_bonds_accepted": 0, "angle_from_the_leaving_atom": 115}, {"atoms": "Si6–O8", "group": "OH", "length_ang": 1.648, "bond_order": 0.73, "charge": -0.92, "hydrogen_bonds_accepted": 0, "angle_from_the_leaving_atom": 113}, {"atoms": "Si6–O9", "group": "OH", "length_ang": 1.64, "bond_order": 0.75, "charge": -0.95, "hydrogen_bonds_accepted": 0, "angle_from_the_leaving_atom": 107}], "highest_filled_eV": -9.417, "lowest_empty_eV": 0.609}, "etchant_with_its_waters": {"molecules": "OH⁻ + 3 H₂O", "highest_filled_eV": -9.85}}, "mechanism": "associative: the centre takes a new group, and the bond breaks afterwards", "lowest_path_found": [{"point": "the reactants' complex", "molecules": "Si₂H₉N₄O₃⁻ + 4 H₂O", "free_energy_at_25_C_kJ_per_mol": {"ωB97M-V": 2.9, "PBE0-D3(BJ)": 0.3, "r²SCAN-D4": -2.5, "LC-ωPBE-D3(BJ)": 7.8}, "energy_without_thermal_terms_by_ωB97M-V_kJ_per_mol": -82.4, "centre": "Si6", "centre's_charge": 1.83, "centre's_neighbours": [{"atoms": "Si6–N5", "group": "NH(Si), which leaves", "length_ang": 1.732, "bond_order": 0.71, "charge": -1.22, "hydrogen_bonds_accepted": 0}, {"atoms": "Si6–O7", "group": "OH", "length_ang": 1.673, "bond_order": 0.69, "charge": -0.93, "hydrogen_bonds_accepted": 0, "angle_from_the_leaving_atom": 106}, {"atoms": "Si6–O8", "group": "O", "length_ang": 1.589, "bond_order": 0.96, "charge": -1.11, "hydrogen_bonds_accepted": 2, "angle_from_the_leaving_atom": 114}, {"atoms": "Si6–O9", "group": "OH", "length_ang": 1.67, "bond_order": 0.7, "charge": -0.96, "hydrogen_bonds_accepted": 0, "angle_from_the_leaving_atom": 105}]}, {"point": "saddle 1", "what": "Between the two ends of its descents, Si6–O12 forms.", "unstable_mode_per_cm": "199i", "that_mode_mostly_changes": ["Si6–O12"], "free_energy_at_25_C_kJ_per_mol": {"ωB97M-V": 40.8, "PBE0-D3(BJ)": 47.5, "r²SCAN-D4": 39.8, "LC-ωPBE-D3(BJ)": 49.7}, "energy_without_thermal_terms_by_ωB97M-V_kJ_per_mol": -42.5, "centre": "Si6", "centre's_charge": 1.84, "centre's_neighbours": [{"atoms": "Si6–N5", "group": "NH(Si), which leaves", "length_ang": 1.724, "bond_order": 0.75, "charge": -1.2, "hydrogen_bonds_accepted": 0}, {"atoms": "Si6–O7", "group": "OH", "length_ang": 1.686, "bond_order": 0.67, "charge": -0.97, "hydrogen_bonds_accepted": 0, "angle_from_the_leaving_atom": 101}, {"atoms": "Si6–O8", "group": "OH", "length_ang": 1.673, "bond_order": 0.7, "charge": -0.93, "hydrogen_bonds_accepted": 0, "angle_from_the_leaving_atom": 121}, {"atoms": "Si6–O9", "group": "OH", "length_ang": 1.671, "bond_order": 0.7, "charge": -0.93, "hydrogen_bonds_accepted": 0, "angle_from_the_leaving_atom": 118}, {"atoms": "Si6–O12", "group": "OH", "length_ang": 2.318, "bond_order": 0.24, "charge": -0.92, "hydrogen_bonds_accepted": 2, "angle_from_the_leaving_atom": 80}]}, {"point": "intermediate 1", "what": "an adduct", "molecules": "Si₂H₁₁N₄O₄⁻ + 3 H₂O", "free_energy_at_25_C_kJ_per_mol": {"ωB97M-V": 22.6, "PBE0-D3(BJ)": 27.3, "r²SCAN-D4": 22.7, "LC-ωPBE-D3(BJ)": 29.4}, "energy_without_thermal_terms_by_ωB97M-V_kJ_per_mol": -71.1, "centre": "Si6", "centre's_charge": 1.81, "centre's_neighbours": [{"atoms": "Si6–N5", "group": "NH(Si), which leaves", "length_ang": 1.758, "bond_order": 0.71, "charge": -1.19, "hydrogen_bonds_accepted": 0}, {"atoms": "Si6–O7", "group": "OH", "length_ang": 1.776, "bond_order": 0.57, "charge": -0.99, "hydrogen_bonds_accepted": 0, "angle_from_the_leaving_atom": 94}, {"atoms": "Si6–O8", "group": "OH", "length_ang": 1.725, "bond_order": 0.62, "charge": -0.91, "hydrogen_bonds_accepted": 1, "angle_from_the_leaving_atom": 122}, {"atoms": "Si6–O9", "group": "OH", "length_ang": 1.706, "bond_order": 0.67, "charge": -0.94, "hydrogen_bonds_accepted": 0, "angle_from_the_leaving_atom": 122}, {"atoms": "Si6–O12", "group": "OH", "length_ang": 1.795, "bond_order": 0.52, "charge": -0.92, "hydrogen_bonds_accepted": 1, "angle_from_the_leaving_atom": 88}]}, {"point": "saddle 2", "what": "Between the two ends of its descents, H30 moves from O11 to N5.", "unstable_mode_per_cm": "1086i", "that_mode_mostly_changes": ["N5–H30", "O11–H30"], "free_energy_at_25_C_kJ_per_mol": {"ωB97M-V": 54.9, "PBE0-D3(BJ)": 53.6, "r²SCAN-D4": 46.1, "LC-ωPBE-D3(BJ)": 57.1}, "energy_without_thermal_terms_by_ωB97M-V_kJ_per_mol": -23.5, "centre": "Si6", "centre's_charge": 1.83, "centre's_neighbours": [{"atoms": "Si6–N5", "group": "NH(Si), which leaves", "length_ang": 1.933, "bond_order": 0.49, "charge": -1.07, "hydrogen_bonds_accepted": 1}, {"atoms": "Si6–O7", "group": "OH", "length_ang": 1.705, "bond_order": 0.65, "charge": -0.9, "hydrogen_bonds_accepted": 1, "angle_from_the_leaving_atom": 87}, {"atoms": "Si6–O8", "group": "OH", "length_ang": 1.773, "bond_order": 0.57, "charge": -0.97, "hydrogen_bonds_accepted": 0, "angle_from_the_leaving_atom": 175}, {"atoms": "Si6–O9", "group": "OH", "length_ang": 1.695, "bond_order": 0.66, "charge": -0.91, "hydrogen_bonds_accepted": 0, "angle_from_the_leaving_atom": 88}, {"atoms": "Si6–O12", "group": "OH", "length_ang": 1.681, "bond_order": 0.71, "charge": -0.95, "hydrogen_bonds_accepted": 0, "angle_from_the_leaving_atom": 93}], "other_changing_bonds": [{"atoms": "N5–H30", "length_ang": 1.297, "bond_order": 0.43}, {"atoms": "O11–H30", "length_ang": 1.226, "bond_order": 0.42}]}, {"point": "intermediate 2", "what": "an adduct", "molecules": "Si₂H₁₂N₄O₄ + OH⁻ + 2 H₂O", "free_energy_at_25_C_kJ_per_mol": {"ωB97M-V": 32.2, "PBE0-D3(BJ)": 37.6, "r²SCAN-D4": 29.1, "LC-ωPBE-D3(BJ)": 37.6}, "energy_without_thermal_terms_by_ωB97M-V_kJ_per_mol": -51.2, "centre": "Si6", "centre's_charge": 1.85, "centre's_neighbours": [{"atoms": "Si6–N5", "group": "NH₂(Si), which leaves", "length_ang": 2.074, "bond_order": 0.36, "charge": -0.95, "hydrogen_bonds_accepted": 0}, {"atoms": "Si6–O7", "group": "OH", "length_ang": 1.687, "bond_order": 0.68, "charge": -0.93, "hydrogen_bonds_accepted": 0, "angle_from_the_leaving_atom": 84}, {"atoms": "Si6–O8", "group": "OH", "length_ang": 1.739, "bond_order": 0.61, "charge": -0.96, "hydrogen_bonds_accepted": 0, "angle_from_the_leaving_atom": 175}, {"atoms": "Si6–O9", "group": "OH", "length_ang": 1.681, "bond_order": 0.67, "charge": -0.91, "hydrogen_bonds_accepted": 0, "angle_from_the_leaving_atom": 84}, {"atoms": "Si6–O12", "group": "OH", "length_ang": 1.655, "bond_order": 0.75, "charge": -0.97, "hydrogen_bonds_accepted": 0, "angle_from_the_leaving_atom": 89}]}, {"point": "saddle 3", "what": "Between the two ends of its descents, Si6–N5 breaks and H27 moves from O12 to O11.", "unstable_mode_per_cm": "152i", "that_mode_mostly_changes": ["N5–Si6"], "free_energy_at_25_C_kJ_per_mol": {"ωB97M-V": 34.2, "PBE0-D3(BJ)": 40.6, "r²SCAN-D4": 31.0, "LC-ωPBE-D3(BJ)": 43.4}, "energy_without_thermal_terms_by_ωB97M-V_kJ_per_mol": -43.8, "centre": "Si6", "centre's_charge": 1.88, "centre's_neighbours": [{"atoms": "Si6–N5", "group": "NH₂(Si), which leaves", "length_ang": 2.399, "bond_order": 0.21, "charge": -0.98, "hydrogen_bonds_accepted": 0}, {"atoms": "Si6–O7", "group": "OH", "length_ang": 1.668, "bond_order": 0.7, "charge": -0.93, "hydrogen_bonds_accepted": 0, "angle_from_the_leaving_atom": 79}, {"atoms": "Si6–O8", "group": "OH", "length_ang": 1.705, "bond_order": 0.65, "charge": -0.95, "hydrogen_bonds_accepted": 0, "angle_from_the_leaving_atom": 175}, {"atoms": "Si6–O9", "group": "OH", "length_ang": 1.669, "bond_order": 0.69, "charge": -0.91, "hydrogen_bonds_accepted": 0, "angle_from_the_leaving_atom": 80}, {"atoms": "Si6–O12", "group": "OH", "length_ang": 1.63, "bond_order": 0.8, "charge": -0.97, "hydrogen_bonds_accepted": 0, "angle_from_the_leaving_atom": 85}], "other_changing_bonds": [{"atoms": "O11–H27", "length_ang": 1.521, "bond_order": 0.21}, {"atoms": "O12–H27", "length_ang": 1.033, "bond_order": 0.64}]}, {"point": "the products' complex", "molecules": "SiH₈N₄ + SiH₃O₄⁻ + 3 H₂O", "free_energy_at_25_C_kJ_per_mol": {"ωB97M-V": -39.5, "PBE0-D3(BJ)": -40.9, "r²SCAN-D4": -46.6, "LC-ωPBE-D3(BJ)": -34.8}, "energy_without_thermal_terms_by_ωB97M-V_kJ_per_mol": -112.5, "centre": "Si6", "centre's_charge": 1.87, "centre's_neighbours": [{"atoms": "Si6–N5", "group": "NH₂(Si), which leaves", "length_ang": 3.691, "bond_order": 0, "charge": -1.02, "hydrogen_bonds_accepted": 1}, {"atoms": "Si6–O7", "group": "OH", "length_ang": 1.658, "bond_order": 0.71, "charge": -0.96, "hydrogen_bonds_accepted": 0}, {"atoms": "Si6–O8", "group": "OH", "length_ang": 1.659, "bond_order": 0.71, "charge": -0.96, "hydrogen_bonds_accepted": 0}, {"atoms": "Si6–O9", "group": "OH", "length_ang": 1.661, "bond_order": 0.7, "charge": -0.93, "hydrogen_bonds_accepted": 0}, {"atoms": "Si6–O10", "group": "O", "length_ang": 1.59, "bond_order": 0.93, "charge": -1.08, "hydrogen_bonds_accepted": 3}]}], "barrier": {"at_25_C_kJ_per_mol": {"ωB97M-V": 54.9, "PBE0-D3(BJ)": 53.6, "LC-ωPBE-D3(BJ)": 57.1, "ωB97M-V in C-PCM": 55.7}, "range_over_the_methods_kJ_per_mol": 8.4, "that_range_as_percent_of_ωB97M-V's_barrier": 15, "by_ωB97M-V_it_runs": "from the separate reactants to saddle 2", "its_parts_by_ωB97M-V_kJ_per_mol": {"energy_in_a_vacuum": -103.0, "the_continuum": 79.5, "zero_point_energy": 15.4, "thermal_enthalpy": -7.1, "minus_T_times_entropy": 70.2}, "the_same_rise_by_the_structures'_B3LYP-D4_kJ_per_mol": 64.7}, "rates": [{"celsius": 25, "barrier_by_ωB97M-V_kJ_per_mol": 54.9, "log10_of_the_rate_per_second_with_1_mol_per_L_of_etchant": {"ωB97M-V": 3.2, "PBE0-D3(BJ)": 3.4, "r²SCAN-D4": 4.3, "LC-ωPBE-D3(BJ)": 2.8, "ωB97M-V in C-PCM": 3.0}, "log10_of_the_dilute_rate_constant_from_the_separate_reactants_by_ωB97M-V_L_per_mol_s": 3.2}, {"celsius": 80, "barrier_by_ωB97M-V_kJ_per_mol": 67.3, "log10_of_the_rate_per_second_with_1_mol_per_L_of_etchant": {"ωB97M-V": 2.9, "PBE0-D3(BJ)": 3.1, "r²SCAN-D4": 4.2, "LC-ωPBE-D3(BJ)": 2.6, "ωB97M-V in C-PCM": 2.8}}], "another_path": {"mechanism": "associative: the centre takes a new group, and the bond breaks afterwards", "points": ["the reactants' complex", "saddle 1", "intermediate 1", {"point": "saddle 4", "what": "Between the two ends of its descents, Si6–N5 breaks, H21 moves from O7 to O13 and H30 moves from O13 to N5.", "unstable_mode_per_cm": "1057i", "that_mode_mostly_changes": ["N5–H30", "O13–H30"], "free_energy_at_25_C_kJ_per_mol": {"ωB97M-V": 55.3, "PBE0-D3(BJ)": 53.2, "r²SCAN-D4": 45.0, "LC-ωPBE-D3(BJ)": 57.5}, "energy_without_thermal_terms_by_ωB97M-V_kJ_per_mol": -20.4, "centre": "Si6", "centre's_charge": 1.83, "centre's_neighbours": [{"atoms": "Si6–N5", "group": "NH(Si), which leaves", "length_ang": 1.963, "bond_order": 0.48, "charge": -1.08, "hydrogen_bonds_accepted": 1}, {"atoms": "Si6–O7", "group": "OH", "length_ang": 1.691, "bond_order": 0.69, "charge": -0.96, "hydrogen_bonds_accepted": 0, "angle_from_the_leaving_atom": 91}, {"atoms": "Si6–O8", "group": "OH", "length_ang": 1.764, "bond_order": 0.57, "charge": -0.97, "hydrogen_bonds_accepted": 0, "angle_from_the_leaving_atom": 174}, {"atoms": "Si6–O9", "group": "OH", "length_ang": 1.684, "bond_order": 0.69, "charge": -0.95, "hydrogen_bonds_accepted": 0, "angle_from_the_leaving_atom": 92}, {"atoms": "Si6–O12", "group": "OH", "length_ang": 1.701, "bond_order": 0.66, "charge": -0.94, "hydrogen_bonds_accepted": 0, "angle_from_the_leaving_atom": 86}], "other_changing_bonds": [{"atoms": "N5–H30", "length_ang": 1.307, "bond_order": 0.42}, {"atoms": "O13–H30", "length_ang": 1.212, "bond_order": 0.43}]}, "the products' complex"], "barrier_at_25_C_kJ_per_mol": {"ωB97M-V": 55.3, "PBE0-D3(BJ)": 53.2, "r²SCAN-D4": 47.5, "LC-ωPBE-D3(BJ)": 57.5, "ωB97M-V in C-PCM": 59.0}}, "net_reaction": {"about": "That bond's reaction with the neutral reagent, between separate molecules in the continuum with no explicit water, each at 1 mol/L but for water, which is pure. Against eight measured equilibria, ωB97M-V's net reactions are 28 kJ/mol (109%) too favourable for the four in which HF replaces a borate's OH, and 6 (47%) off on average for the rest.", "smiles": "N[Si](N)(N)N[Si](O)(O)O + O >> N[Si](N)(N)N + O[Si](O)(O)O", "free_energy_at_25_C_kJ_per_mol": {"ωB97M-V": -32.6, "PBE0-D3(BJ)": -25.2, "r²SCAN-D4": -31.7, "LC-ωPBE-D3(BJ)": -26.3, "CCSD(T)": -32.7}, "energy_without_thermal_terms_by_ωB97M-V_kJ_per_mol": -9.2}, "other_saddles_or_held_points": {"about": "These are the structures' own B3LYP-D4 energies, with no thermal terms, above the reactants' complex. None is on the paths above.", "list": [{"between": ["the reactants' complex", "the products' complex"], "is_a_saddle": true, "energy_kJ_per_mol": 99.5, "changing_bonds_ang": ["N–Si 1.92", "Si–O 2.44"]}, {"between": ["the reactants' complex", "an adduct"], "is_a_saddle": true, "energy_kJ_per_mol": 101.8, "changing_bonds_ang": ["Si–O 2.11", "O–H 1.09", "O–H 1.38"]}]}, "starts_in_the_search": 9118, "series": ["Si(OH)₃ bound to N, in which what changes is the group that leaves", "Si(OH)₃–NHSi(NH₂)₃ with each etchant"], "structures_ang": {"the separate cluster": ["N 1.763 0.544 -0.023", "Si 0.599 -0.499 -0.801", "N 1.104 -2.065 -0.318", "N 0.440 -0.569 -2.503", "N -0.921 0.136 -0.244", "Si -1.335 0.807 1.272", "O -2.406 -0.082 2.153", "O -2.198 2.204 1.144", "O 0.063 1.005 2.107", "H 2.720 0.196 0.034", "H 1.791 1.512 -0.347", "H 1.429 -2.224 0.634", "H 0.610 -2.883 -0.667", "H 1.165 -1.007 -3.067", "H -0.014 0.184 -3.014", "H -1.711 -0.051 -0.864", "H -2.151 -0.990 2.373", "H -1.815 2.913 0.607", "H 0.865 0.871 1.525"], "the reactants' complex": ["N -0.413 -2.486 -0.899", "Si -0.954 -0.982 -0.204", "N -0.572 -1.119 1.482", "N -2.630 -0.547 -0.212", "N -0.110 0.187 -1.132", "Si 0.210 1.885 -1.016", "O -0.584 2.602 -2.303", "O -0.190 2.524 0.383", "O 1.825 2.062 -1.401", "O 3.105 0.354 0.411", "O 2.389 -2.230 -0.464", "O -2.663 1.993 1.226", "O 1.104 1.079 2.202", "H -0.494 -2.588 -1.911", "H -0.758 -3.340 -0.460", "H -1.329 -0.993 2.151", "H 0.012 -1.903 1.772", "H -3.283 -1.157 0.280", "H -3.033 -0.276 -1.109", "H 0.490 -0.252 -1.832", "H 2.659 -2.907 0.176", "H -2.775 1.118 0.788", "H 2.404 1.510 -0.823", "H 2.839 -0.547 0.117", "H 1.417 -2.387 -0.608", "H 2.458 0.585 1.123", "H -1.740 2.253 0.934", "H -0.593 3.570 -2.303", "H 0.558 0.267 2.052", "H 0.651 1.725 1.581"], "saddle 1": ["N -0.705 2.707 0.543", "Si -0.211 1.662 -0.730", "N -1.688 1.273 -1.557", "N 1.059 2.546 -1.513", "N 0.469 0.120 -0.382", "Si 1.959 -0.336 0.355", "O 2.882 1.057 0.133", "O 2.108 -0.386 2.020", "O 2.937 -1.415 -0.465", "O -1.306 -1.374 2.157", "O -1.169 -3.006 -0.994", "O 0.720 -2.255 0.753", "O -2.928 -0.870 -0.053", "H -1.489 2.429 1.130", "H 0.006 3.167 1.109", "H -2.322 2.048 -1.751", "H -1.607 0.699 -2.397", "H 1.429 2.167 -2.385", "H 0.952 3.556 -1.607", "H -0.220 -0.626 -0.381", "H 2.451 1.728 -0.442", "H 1.638 -1.149 2.387", "H 2.544 -2.300 -0.460", "H -0.996 -0.560 2.581", "H -1.848 -2.333 -0.786", "H -0.426 -2.791 -0.356", "H 1.193 -2.978 1.191", "H -0.496 -1.732 1.656", "H -2.553 -0.087 -0.525", "H -2.386 -0.960 0.768"], "intermediate 1": ["N -0.386 2.167 0.408", "Si -0.273 1.173 -1.017", "N -1.897 1.129 -1.635", "N 1.007 1.860 -1.959", "N 0.139 -0.469 -0.767", "Si 1.529 -1.284 -0.064", "O 2.650 0.049 -0.412", "O 1.925 -1.140 1.609", "O 2.489 -2.379 -0.952", "O -1.678 -1.786 1.845", "O -0.148 0.432 2.673", "O 0.432 -2.640 0.360", "O -3.496 -0.400 0.220", "H -1.280 2.623 0.585", "H 0.365 2.835 0.580", "H -2.050 0.554 -2.465", "H -2.357 2.028 -1.779", "H 1.211 1.443 -2.866", "H 1.075 2.875 -2.026", "H -0.692 -1.056 -0.722", "H 2.291 0.749 -0.993", "H 2.627 -0.482 1.716", "H 3.250 -1.919 -1.334", "H -1.268 -0.986 2.245", "H 0.614 -0.130 2.403", "H -0.257 1.051 1.904", "H -0.932 -2.162 1.303", "H 0.900 -3.370 0.788", "H -2.951 0.145 -0.399", "H -2.843 -0.910 0.752"], "saddle 2": ["N -0.127 -2.747 -0.571", "Si 0.427 -1.293 0.156", "N 0.236 -1.589 1.857", "N 2.020 -1.058 -0.489", "N -0.506 0.131 -0.271", "Si -0.311 1.854 0.581", "O -1.785 1.537 1.376", "O -0.213 3.387 1.468", "O 1.163 1.301 1.209", "O -2.493 -0.960 2.384", "O -0.404 0.661 -2.730", "O -0.298 2.665 -0.891", "O 1.756 -0.856 -3.326", "H -0.038 -2.866 -1.578", "H -0.987 -3.179 -0.240", "H 0.585 -2.485 2.198", "H 0.584 -0.849 2.466", "H 2.674 -1.823 -0.317", "H 2.462 -0.183 -0.208", "H -1.494 -0.123 -0.174", "H -2.056 2.283 1.930", "H 0.359 4.035 1.037", "H 1.579 1.949 1.794", "H -2.367 -0.042 2.056", "H -1.280 0.476 -3.099", "H 0.934 -0.303 -3.269", "H -0.344 2.086 -1.687", "H -1.587 -1.337 2.256", "H 1.954 -0.992 -2.366", "H -0.445 0.319 -1.553"], "intermediate 2": ["N -0.430 -2.629 -0.561", "Si 0.232 -1.464 0.522", "N 0.028 -2.071 2.107", "N 1.767 -1.062 -0.158", "N -0.697 0.060 0.515", "Si 0.094 1.827 1.260", "O -1.490 2.096 1.778", "O 0.783 3.241 2.001", "O 1.062 0.807 2.180", "O -2.203 -1.177 -2.424", "O -0.888 1.140 -2.198", "O 0.485 2.268 -0.286", "O 1.364 -0.106 -2.869", "H 0.159 -2.989 -1.311", "H -1.016 -3.374 -0.187", "H 0.258 -3.043 2.302", "H 0.268 -1.474 2.895", "H 2.399 -1.846 -0.325", "H 2.282 -0.319 0.314", "H -1.564 -0.089 1.040", "H -1.570 2.921 2.279", "H 0.671 4.043 1.473", "H 1.692 1.292 2.732", "H -1.672 -1.718 -1.799", "H -1.318 1.841 -2.707", "H 0.516 0.406 -2.723", "H -0.028 1.845 -1.054", "H -1.750 -0.282 -2.390", "H 1.563 -0.446 -1.966", "H -0.997 0.303 -0.442"], "saddle 3": ["N -0.440 -2.774 -0.410", "Si 0.169 -1.492 0.582", "N 0.076 -1.991 2.223", "N 1.683 -1.086 -0.157", "N -0.794 -0.034 0.526", "Si 0.112 2.086 1.189", "O -1.395 2.137 1.903", "O 0.670 3.583 1.781", "O 1.213 1.072 1.928", "O -2.057 -1.418 -2.464", "O -1.008 1.053 -2.212", "O 0.263 2.348 -0.413", "O 1.317 -0.106 -2.835", "H 0.211 -3.246 -1.037", "H -1.066 -3.459 0.011", "H 0.428 -2.911 2.481", "H 0.288 -1.313 2.953", "H 2.342 -1.855 -0.284", "H 2.164 -0.309 0.295", "H -1.625 -0.103 1.114", "H -1.576 2.993 2.319", "H 1.306 4.038 1.212", "H 1.864 1.561 2.453", "H -1.548 -1.909 -1.779", "H -1.463 1.696 -2.774", "H 0.446 0.369 -2.714", "H -0.256 1.819 -1.134", "H -1.700 -0.486 -2.406", "H 1.486 -0.470 -1.932", "H -1.113 0.210 -0.419"], "the products' complex": ["N -1.921 -0.364 -2.942", "Si -0.695 -0.416 -1.745", "N 0.826 0.022 -2.469", "N -0.302 -1.909 -0.934", "N -1.252 0.615 -0.487", "Si 2.062 0.157 1.071", "O 1.875 -1.466 0.789", "O 2.483 0.887 -0.358", "O 3.391 0.307 2.056", "O 0.789 0.812 1.761", "O 0.203 3.349 1.391", "O -0.799 -0.644 3.229", "O -2.884 -0.841 1.376", "H -1.740 -0.737 -3.871", "H -2.897 -0.505 -2.684", "H 1.401 -0.746 -2.821", "H 0.798 0.751 -3.184", "H 0.055 -2.660 -1.528", "H -1.047 -2.296 -0.352", "H -1.685 1.494 -0.765", "H 1.098 -1.682 0.202", "H 1.918 0.637 -1.139", "H 4.230 -0.026 1.706", "H 0.082 3.445 0.436", "H 0.443 2.379 1.519", "H -0.615 0.775 0.303", "H -0.164 -0.072 2.682", "H -1.003 -0.116 4.014", "H -2.440 -0.340 0.649", "H -2.211 -0.810 2.095"], "saddle 4": ["N 0.750 2.137 -1.151", "Si 0.954 0.433 -0.892", "N 1.779 -0.032 0.554", "N 1.940 -0.184 -2.153", "N -0.654 -0.206 -0.652", "Si -1.062 -2.125 -0.612", "O -2.412 -1.837 0.363", "O -1.471 -3.836 -0.749", "O 0.378 -2.479 0.186", "O 0.245 1.303 3.032", "O 1.014 3.458 1.400", "O -1.181 -2.009 -2.305", "O -1.748 0.649 1.443", "H -0.166 2.462 -1.462", "H 1.474 2.623 -1.680", "H 2.797 0.002 0.552", "H 1.428 0.319 1.446", "H 2.247 -1.155 -2.120", "H 1.736 0.085 -3.113", "H -1.277 0.180 -1.369", "H -2.408 -0.964 0.808", "H -1.493 -4.280 0.108", "H 0.941 -1.712 0.445", "H -0.083 1.462 3.929", "H 0.923 3.014 0.521", "H 0.771 2.756 2.043", "H -1.423 -2.861 -2.696", "H -0.565 1.057 2.484", "H -2.264 1.433 1.203", "H -1.168 0.306 0.435"]}, "run_times": ["search by a learned potential (OrbMol-v2) plus a model of solvation (30 atoms): 1,071 s on 32 vCPUs (AMD EPYC).", "convergence of saddles, with the descents to their ends, by B3LYP-D4 in C-PCM water, in PySCF, 7 runs (30 atoms): 319 to 1,751 s each on 16 vCPUs (AMD EPYC, Intel Xeon).", "relaxation of the lowest candidates by B3LYP-D4 in C-PCM water, in PySCF, 4 runs (30 atoms): 485 to 1,153 s each on 16 vCPUs (AMD EPYC, Intel Xeon).", "vibrations by B3LYP-D4 in C-PCM water, in PySCF, 8 runs (30 atoms): 494 to 1,007 s each on 32 vCPUs (AMD EPYC, Intel Xeon).", "def2-TZVPD single points in PySCF, in four functionals in SMD water, and in ωB97M-V also in C-PCM and a vacuum, 9 runs (30 atoms): 546 to 825 s each on 8 vCPUs (AMD EPYC, Intel Xeon).", "search by a learned potential (OrbMol-v2) plus a model of solvation, 3 runs (11 to 19 atoms): 160 to 298 s each on 16 vCPUs (AMD EPYC, Intel Xeon).", "relaxation of the lowest candidates by B3LYP-D4 in C-PCM water, in PySCF (19 atoms): 229 s on 8 vCPUs (Intel Xeon).", "vibrations by B3LYP-D4 in C-PCM water, in PySCF (19 atoms): 311 s on 16 vCPUs (AMD EPYC).", "relaxation of the lowest candidates by B3LYP-D4 in C-PCM water, in PySCF, 4 runs (3 to 13 atoms): 17 to 108 s each on 4 vCPUs (AMD EPYC).", "vibrations by B3LYP-D4 in C-PCM water, in PySCF, 4 runs (3 to 13 atoms): 7 to 189 s each on 4 vCPUs (AMD EPYC).", "search by a learned potential (OrbMol-v2) plus a model of solvation, 2 runs (3 to 9 atoms): 10 to 208 s each on 4 vCPUs (AMD EPYC).", "def2-TZVPD single points in PySCF, in four functionals in SMD water, and in ωB97M-V also in C-PCM and a vacuum, 5 runs (3 to 19 atoms): 18 to 401 s each on 4 vCPUs (AMD EPYC, Intel Xeon)."]}